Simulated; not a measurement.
{"formula": "NbMnGe", "space_group": "Pnma", "property": "magnetic moments under pressure", "method": {"name": "r²SCAN, from cells of slightly less and more volume with the shape and atoms relaxed, at 0 K", "program": "dft", "known_error": "In our tests of r²SCAN on three strongly magnetic metals, the net moment's fall with pressure was within 12% of the measured one in two of them, but three times too small in YFe₂, and in 29 crystals whose d ln m/d ln V was 1 or more, another meta-GGA found no magnetic order in half, and typically differed by a factor of two in the rest."}, "notes": ["r²SCAN can give V, Cr or Mn moments that are too large, or that the real metal lacks, and may then make it far too soft. In one test, on ten metals in which a third or more of the atoms were of those elements and had at least 1 μB, three bulk moduli were 24 to 43% below the measured ones, and the rest within 18%.", "The remaining notes are on the crystal's structure and ground state.", "r²SCAN can give a metal moments that are too large, or that the real one lacks, and can choose the wrong order."], "caution": "The crystal's structure or ground state is in some doubt; see the notes after the results.", "structure": {"cell": {"a": 6.456, "b": 3.63, "c": 7.712}, "sites": [["Nb", "4c", 0.0412, 0.25, 0.1773], ["Mn", "4c", 0.1368, 0.25, 0.5631], ["Ge", "4c", 0.2559, 0.25, 0.8715]], "relaxed_in": "r²SCAN", "starting_structure": "a calculated one from the Open Quantum Materials Database"}, "values": {"log_moment_slope_with_log_volume": 2.24, "hydrostatic_bulk_modulus_GPa": 140}, "ground_state": {"method": "r²SCAN", "program": "dft", "energy_above_hull_meV_per_atom": 16, "magnetic_order": "ferromagnetic", "kind_of_order_is_decided_in_this_method": false}, "notes_on_the_results": {"notes": ["With 2% less and more volume (steps of 0.02 in ln V), and the shape and atoms relaxed, in the same magnetic order, the pressure changes by +3.00 and −2.62 GPa, which is a bulk modulus of 140 GPa. Each 1% of volume changes a by 0.28%, b by 0.37% and c by 0.35%.", "The integral of the spin density's size, which is 1.19 μB per atom, changes by −4.43% when squeezed and by +4.54% when stretched, so d ln m/d ln V is 2.24. The net moment changes by −0.071 and +0.077 μB per formula unit.", "The remaining notes are on the crystal's structure and ground state.", "The crystal lies 16 meV per atom above another structure of this formula, in space group P-62m.", "The magnetic order is undecided, since the lowest states are too close to rank with confidence."]}, "run_times": {"this_property": ["r²SCAN relaxation in a fixed cell, 6 runs (12 atoms, 480 k-points, spin-polarised): from 13 s (2 steps) to 96 s (4 steps) on 16 vCPUs, summing to 5.9 min."]}}